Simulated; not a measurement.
{"step": "OH* → H* + O*", "face": "NiAl(110)", "about": "Part of a network of reactions for the thermal atomic layer deposition of NiAl on itself. The slab was cut from the crystal at rev-vdW-DF2's lattice (a = 2.881 Å), and is 6.2 Å thick, with its lowest 50% of atoms held and Al and Ni outermost. In rev-vdW-DF2 it had the lowest surface energy of 8 endings of 5 low-index faces that aren't polar, each in its smallest cell, at chemical potentials midway between those of the film's equilibria with its two neighbouring solids. In rev-vdW-DF2's tests of this slab with Cl, CO and an adatom, a finer k-mesh than the energies' moved an energy of adsorption by up to 0.02 eV (1.2%), a wider cell (where the site was the same) by 0.01 eV (1.1%), and more held layers by 0.04 eV (2.9%), where the percentages are of those energies' mean size.", "method": "Plane-wave PAW DFT in our DFT code. rev-vdW-DF2 made the structures and vibrations, from starts that learned potentials proposed, and r²SCAN+rVV10, optB88-vdW and RPBE are single points on those structures. optB88-vdW is close kin to rev-vdW-DF2, so their agreement shows little, and RPBE has no dispersion, so it binds large fragments too weakly. A star marks what is adsorbed. Each fragment is alone in its cell on a clean face, where a film that grows is crowded and rough. Energies are electronic, with no zero-point energy unless they say so. The slab is Al32Ni32, with its lowest 32 atoms held, in a cell of 0.94 nm² by 22.5 Å, with a dipole correction. Its k-mesh is 2×2 shifted for structures and 3×3 for energies, which are extrapolated from a Gaussian smearing of 0.2 eV. Each energy had a search for lower electronic states. rev-vdW-DF2's also tested for a magnet, and the other methods have spin only where it found one. Wavenumbers are with the slab held still, so by the reduced mass the stretch of a bond to one of its atoms is too low, by up to about half where that atom is much the lighter. Reactants and products are each at their lowest found, and apart, from runs that aren't among those timed here. Atoms count as bonded within 1.22 times the sum of their covalent radii plus 0.1 Å, and hollows of different stacking aren't told apart.", "search": "The learned potential PET-MAD began 18 scans and 40 guesses with the bonds half made, and refined the lowest, which it also tried at 24 other places. Another learned potential climbed from 32 copies of the lowest tops. DFT tried 3 of the lowest paths, and a lower one may exist. Moves between sites and conformers are taken to be faster than the step. One calculator jumped between all these structures, which is the likely cause of any warning on its trajectory's energy.", "known_errors": ["Against 15 barriers of small molecules on Ru, Rh, Ir and NiAl, derived from measurements (three are those of functionals that match molecular beams, one of them RPBE), the mean absolute error was 0.41 eV (46% of the mean size) in rev-vdW-DF2, 0.50 (55%) in r²SCAN+rVV10, 0.35 (39%) in optB88-vdW and 0.16 (18%) in RPBE. On average rev-vdW-DF2 put the 7 from the gas 0.56 eV (77%) too low, the 5 splittings on the surface 0.29 eV (31%) too low and the 3 recombinations 0.28 eV (22%) too high. In rev-vdW-DF2, 29 differences between them of over 0.2 eV (0.87 on average) were 58% off, and 86% had the right sign. So rev-vdW-DF2 missed our pass mark (0.2 eV and 25%, with differences under 50% off and 85% right in sign). RPBE met it. Trends between faces are barely tested. No measured case had a halogen, a precursor or a large ligand, or was on Mo or a silicide.", "A random 162 steps were searched again on PET-MAD alone, about three times as hard and from another seed. In rev-vdW-DF2 its top was over 0.1 eV lower (about 14% of a typical barrier) in 24, and that much higher in 11. Only 10 of the lower ones were converged saddles that lead to the products, and those were at most 0.5 eV lower.", "As a test of the program alone, VASP made r²SCAN+rVV10 single points on the same structures for 1099 steps of smaller fragments without spin. Its barriers differed from our DFT code's by a mean 0.004 eV (0.6% of their mean size), and by at most 0.03."], "outcome": "The top is a saddle that was converged on DFT's forces, with a negative curvature along its mode. DFT relaxations from its two sides gave the structures before and after it. Those could stop at 0.05 eV/Å, so either may be a shelf and no true minimum.", "top_above_the_reactants_eV": {"rev-vdW-DF2": 0.88, "r²SCAN+rVV10": 0.96, "optB88-vdW": 0.88, "RPBE": 0.94, "range": "0.08 eV, 9% of their mean size (0.08 eV without RPBE)"}, "reaction_energy_eV": {"rev-vdW-DF2": -0.37, "r²SCAN+rVV10": -0.48, "optB88-vdW": -0.4, "RPBE": -0.27, "range": "0.21 eV, 55% of their mean size (0.11 eV without RPBE)", "signs": "agree"}, "rates": {"about": "By transition-state theory, at kT/h over the highest in free energy of the top and the two sides, with no tunnelling, diffusion or count of equivalent paths. Where two fragments meet, a constant is per site, and is to be multiplied by both coverages. The adsorbate's atoms vibrate harmonically on a rigid slab, with imaginary modes and those under 50 cm⁻¹ raised to that, which understates the entropy of what is loosely bound.", "°C": [200, 300, 400], "forward": {"rev-vdW-DF2_zero_point_change_to_the_top_eV": -0.16, "rev-vdW-DF2_prefactor_over_the_top_at_300_°C_per_s": "2.9e+12", "log10_rate_constant_per_s": {"rev-vdW-DF2": [4.8, 6.1, 7.1], "r²SCAN+rVV10": [3.9, 5.4, 6.5], "optB88-vdW": [4.8, 6.2, 7.1], "RPBE": [4.2, 5.6, 6.7], "range": [0.9, 0.8, 0.6], "range_without_RPBE": [0.9, 0.8, 0.6]}}, "backward": {"rev-vdW-DF2_zero_point_change_to_the_top_eV": -0.07, "rev-vdW-DF2_prefactor_over_the_top_at_300_°C_per_s": "1.5e+13", "log10_rate_constant_per_s": {"rev-vdW-DF2": [0.4, 2.7, 4.3], "r²SCAN+rVV10": [-1.5, 1.1, 2.9], "optB88-vdW": [0.2, 2.5, 4.2], "RPBE": [0.9, 3.1, 4.6], "range": [2.4, 2.0, 1.7], "range_without_RPBE": [1.9, 1.6, 1.4]}}}, "in_rev-vdW-DF2": {"apart": {"OH*": "O to 2 Al", "H*": "H to 1 Al and 2 Ni", "O*": "O to 2 Al and 1 Ni"}, "along_the_path": {"before": {"eV_against_the_top_on_the_structures_mesh": -0.87, "parting_O1–H2_Å": 0.98, "bonded": "O to 2 Al"}, "top": {"eV_against_the_top_on_the_structures_mesh": 0.0, "parting_O1–H2_Å": 1.4, "bonded": "O to 2 Al; H to 1 Ni"}, "after": {"eV_against_the_top_on_the_structures_mesh": -1.07, "parting_O1–H2_Å": 3.65, "bonded": "O to 2 Al and 1 Ni; H to 1 Ni"}}, "at_the_top": {"bonds_to_the_slab_Å": {"O1–Al(s)": [1.85, 1.85], "H2–Ni(s)": [1.63]}, "bader_charge_e": -1.29, "bader_charges_e": {"O1": -1.43, "H2": 0.13}, "work_function_eV": {"clean": 4.89, "with_it": 5.0}, "d_band_centre_of_the_bonded_atoms_when_clean_eV": -1.53, "largest_move_of_a_slab_atom_Å": 0.19, "wavenumbers_cm-1": "1103i 185 433 470 553 1098", "structure_Å": "O1 0.00 0.00 1.21; H2 1.14 -0.81 1.15; Al(s) 0.91 1.13 0.06; Al(s) -0.76 -1.23 0.06; Ni(s) 1.89 -1.34 -0.19"}}, "run_times": ["a search for a fragment's poses with the learned potential PET-MAD (66 atoms): 55 s on 16 vCPUs (AMD EPYC).", "a search for a step's saddles with the learned potential PET-MAD (66 atoms): 279 s on 16 vCPUs (AMD EPYC).", "rev-vdW-DF2 search for a saddle and its ends in our DFT code, with the learned potential PET-MAD choosing the steps (66 atoms): 615 s on 16 vCPUs (AMD EPYC).", "rev-vdW-DF2 relaxation of a slab in our DFT code (64 atoms): 23 s on 16 vCPUs (AMD EPYC).", "rev-vdW-DF2 single point on a slab in our DFT code, with a search for lower electronic states, 3 runs (64 to 66 atoms): 11 to 161 s each on 16 vCPUs (AMD EPYC).", "r²SCAN+rVV10 single point on a slab in our DFT code, with a search for lower electronic states, 2 runs (64 to 66 atoms): 71 to 88 s each on 16 vCPUs (AMD EPYC).", "optB88-vdW single point on a slab in our DFT code, with a search for lower electronic states, 2 runs (64 to 66 atoms): 18 to 34 s each on 16 vCPUs (AMD EPYC).", "RPBE single point on a slab in our DFT code, with a search for lower electronic states, 2 runs (64 to 66 atoms): 17 to 27 s each on 16 vCPUs (AMD EPYC).", "searches for saddles and their ends with a learned potential, and not DFT (66 atoms): 15 s on one shared H100.", "rev-vdW-DF2 force constants of an adsorbate by finite differences in our DFT code (66 atoms): 134 s on 16 vCPUs (AMD EPYC)."]}